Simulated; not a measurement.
{"formula": "Y3Ga3V2O12", "space_group": "C2/c", "property": "electric field gradients and quadrupole couplings", "method": {"name": "r²SCAN+U (U = 1 eV on V)", "program": "dft", "known_error": "In our tests on 74 crystals, none a known magnet or with a U, 83 quadrupole couplings lay typically 10% from the measured ones, but small ones can be far off, and in four salts with nearly degenerate d orbitals Fe's Mössbauer splittings were mostly 1.6 to 3 times too large."}, "notes": ["The gradients are for atoms at rest. Vzz is the tensor's principal value of largest size. A coupling is the size of eQVzz/h, for the isotope's tabulated quadrupole moment Q (Stone, IAEA, INDC(NDS)-0833, 2021). A site's number counts its element's sites in the structure's order.", "The gradients are those of the magnetic state, whose order, uneven filling of the orbitals or slight distortion can give a site a gradient or an asymmetry that the structure's symmetry forbids. Where it makes a site's atoms differ, the largest is given. An NQR line leaves out the hyperfine field of that order, which would split it.", "The remaining notes are on the crystal's structure and ground state.", "In our tests on oxides, the gap in r²SCAN with a U missed measured ones by 0.5 eV on average, and was about as often too wide as too narrow.", "r²SCAN+U can choose the wrong magnetic order, or give one to a crystal that really has none.", "With a U, an order of the d orbitals can distort a crystal far more than it really does."], "caution": "The crystal's structure or ground state is in some doubt; see the notes after the results.", "values": {"sites": {"Y1": {"Vzz_1e21_V_per_m2": -4.87, "asymmetry": 0.73}, "Y2": {"Vzz_1e21_V_per_m2": -2.91, "asymmetry": 0.52}, "Y3": {"Vzz_1e21_V_per_m2": -4.95, "asymmetry": 0.78}, "Y4": {"Vzz_1e21_V_per_m2": -4.03, "asymmetry": 0.72}, "Ga1": {"Vzz_1e21_V_per_m2": -4.41, "asymmetry": 0.16, "Vzz_axis": "at 44° to its shortest bond (to O)", "isotope": "69Ga", "quadrupole_coupling_size_MHz": 18.3, "highest_NQR_line_MHz": 9.17}, "Ga2": {"Vzz_1e21_V_per_m2": -4.54, "asymmetry": 0.09, "Vzz_axis": "at 44° to its shortest bond (to O)", "isotope": "69Ga", "quadrupole_coupling_size_MHz": 18.8, "highest_NQR_line_MHz": 9.41}, "Ga3": {"Vzz_1e21_V_per_m2": -4.38, "asymmetry": 0.23, "Vzz_axis": "at 45° to its shortest bond (to O)", "isotope": "69Ga", "quadrupole_coupling_size_MHz": 18.1, "highest_NQR_line_MHz": 9.13}, "V1": {"Vzz_1e21_V_per_m2": -8.61, "asymmetry": 0.43, "isotope": "51V", "quadrupole_coupling_size_MHz": 10.8, "highest_NQR_line_MHz": 2.28}, "V2": {"Vzz_1e21_V_per_m2": -8.61, "asymmetry": 0.45, "isotope": "51V", "quadrupole_coupling_size_MHz": 10.8, "highest_NQR_line_MHz": 2.27}, "V3": {"Vzz_1e21_V_per_m2": -8.67, "asymmetry": 0.44, "isotope": "51V", "quadrupole_coupling_size_MHz": 10.9, "highest_NQR_line_MHz": 2.29}, "V4": {"Vzz_1e21_V_per_m2": -8.68, "asymmetry": 0.43, "isotope": "51V", "quadrupole_coupling_size_MHz": 10.9, "highest_NQR_line_MHz": 2.29}, "O1": {"Vzz_1e21_V_per_m2": 5.2, "asymmetry": 0.22, "isotope": "17O", "quadrupole_coupling_size_MHz": 3.22, "highest_NQR_line_MHz": 0.956}, "O2": {"Vzz_1e21_V_per_m2": 5.02, "asymmetry": 0.23, "isotope": "17O", "quadrupole_coupling_size_MHz": 3.11, "highest_NQR_line_MHz": 0.922}, "O3": {"Vzz_1e21_V_per_m2": 5.02, "asymmetry": 0.23, "isotope": "17O", "quadrupole_coupling_size_MHz": 3.11, "highest_NQR_line_MHz": 0.922}, "O4": {"Vzz_1e21_V_per_m2": 5.75, "asymmetry": 0.46, "isotope": "17O", "quadrupole_coupling_size_MHz": 3.56, "highest_NQR_line_MHz": 1.03}, "O5": {"Vzz_1e21_V_per_m2": 5.39, "asymmetry": 0.48, "isotope": "17O", "quadrupole_coupling_size_MHz": 3.33, "highest_NQR_line_MHz": 0.96}, "O6": {"Vzz_1e21_V_per_m2": 5.46, "asymmetry": 0.46, "isotope": "17O", "quadrupole_coupling_size_MHz": 3.38, "highest_NQR_line_MHz": 0.975}, "O7": {"Vzz_1e21_V_per_m2": 4.95, "asymmetry": 0.24, "isotope": "17O", "quadrupole_coupling_size_MHz": 3.07, "highest_NQR_line_MHz": 0.91}, "O8": {"Vzz_1e21_V_per_m2": 5.74, "asymmetry": 0.46, "isotope": "17O", "quadrupole_coupling_size_MHz": 3.55, "highest_NQR_line_MHz": 1.03}, "O9": {"Vzz_1e21_V_per_m2": 5.72, "asymmetry": 0.46, "isotope": "17O", "quadrupole_coupling_size_MHz": 3.54, "highest_NQR_line_MHz": 1.02}, "O10": {"Vzz_1e21_V_per_m2": 5.52, "asymmetry": 0.47, "isotope": "17O", "quadrupole_coupling_size_MHz": 3.42, "highest_NQR_line_MHz": 0.986}, "O11": {"Vzz_1e21_V_per_m2": 5.48, "asymmetry": 0.47, "isotope": "17O", "quadrupole_coupling_size_MHz": 3.39, "highest_NQR_line_MHz": 0.978}, "O12": {"Vzz_1e21_V_per_m2": 5.66, "asymmetry": 0.46, "isotope": "17O", "quadrupole_coupling_size_MHz": 3.51, "highest_NQR_line_MHz": 1.01}}}, "structure": {"cell": {"a": 12.356, "b": 17.44, "c": 10.686, "beta": 125.32}, "sites": [["Y", "4e", 0, 0.1246, 0.25], ["Y", "4e", 0, 0.6249, 0.25], ["Y", "8f", 0.0631, 0.1877, 0.6255], ["Y", "8f", 0.1881, 0.4377, 0.3754], ["Ga", "8f", 0.0615, 0.3126, 0.1239], ["Ga", "8f", 0.1881, 0.0631, 0.8757], ["Ga", "8f", 0.2493, 0.1245, 0.2501], ["V", "4a", 0, 0, 0], ["V", "4b", 0, 0.5, 0], ["V", "4c", 0.25, 0.25, 0], ["V", "4d", 0.25, 0.25, 0.5], ["O", "8f", 0.0056, 0.4108, 0.1236], ["O", "8f", 0.0576, 0.2356, 0.4158], ["O", "8f", 0.0744, 0.1037, 0.0935], ["O", "8f", 0.0806, 0.2926, 0.9688], ["O", "8f", 0.108, 0.0132, 0.4158], ["O", "8f", 0.1308, 0.4522, 0.7057], ["O", "8f", 0.1315, 0.1612, 0.877], ["O", "8f", 0.1382, 0.4575, 0.9686], ["O", "8f", 0.1493, 0.0632, 0.6815], ["O", "8f", 0.176, 0.2979, 0.7942], ["O", "8f", 0.2152, 0.3109, 0.3206], ["O", "8f", 0.2293, 0.1437, 0.4048]], "relaxed_in": "r²SCAN+U (U = 1 eV on V)", "starting_structure": "a guess, made by putting other elements into another crystal's structure, and relaxing or resizing it with learned potentials"}, "ground_state": {"method": "r²SCAN+U", "program": "dft", "energy_above_hull_meV_per_atom": 0, "magnetic_order": "antiferromagnetic", "kind_of_order_is_decided_in_this_method": false}, "notes_on_the_results": {"notes": ["By Löwdin's projections, Ga1's p orbital along the axis of Vzz holds 0.47 electrons, and the two across it 0.44 each on average; Ga2's p orbital along the axis of Vzz holds 0.47 electrons, and the two across it 0.44 each on average; Ga3's p orbital along the axis of Vzz holds 0.47 electrons, and the two across it 0.44 each on average. These counts move charge from anions to cations, so they compare only between sites with like neighbours, and to about 0.03 electron. In our tests an imbalance of under 0.2 electron followed the gradient poorly.", "The remaining notes are on the crystal's structure and ground state.", "The crystal's structure is within 0.1 Å of space group Ia-3d.", "The crystal's relaxation began in space group Ia-3d with 80 atoms in the primitive cell, and didn't keep that symmetry.", "The magnetic order is undecided, since the lowest states are too close to rank with confidence.", "The electrons with a U may settle in several states, and this is the lowest that a search found in this cell."]}, "run_times": {"this_property": ["r²SCAN+U single point with electric field gradients (80 atoms, 45 k-points, spin-polarised): 6.0 min on 16 vCPUs (AMD EPYC).", "r²SCAN+U single point (80 atoms, 45 k-points, spin-polarised): 21 min on 16 vCPUs (Intel Xeon).", "Together these used 7.2 vCPU-hours."]}}